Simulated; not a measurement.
{"formula": "Ca2TiMoO6", "space_group": "P-1", "property": "magnetic ordering temperature, exchange couplings and magnons", "method": {"name": "r²SCAN+U (U = 1.4 eV on Ti and 2.7 eV on Mo) fit to collinear orders' energies, with a classical Monte Carlo", "program": "The DFT code and UppASD 6.0.2", "known_error": "On oxides and fluorides with a U it was mostly too low, and came within a quarter of the measured ordering temperature for 7 of 9 in our first test but only 1 of 11 in a second, where it gave 0.1 to 2 times the measured one, and it was far too high for a ferromagnetic iodide."}, "notes": ["The couplings are from the energies of collinear orders, with the relaxed crystal held. 24 runs were made, in cells of up to 80 atoms. The k-meshes have 12 to 27 points.", "The magnons are from linear spin-wave theory without anisotropy.", "The Curie–Weiss temperature is much rougher than an ordering temperature, and can have the wrong sign where couplings compete.", "A coupling's neighbours are the number of such pairs that an atom of its first site has, on average.", "With the same couplings, quantum spins S would have mean-field and Curie–Weiss temperatures (S + 1)/S times as large as these classical ones.", "With a U the couplings and magnons may still be too strong. Classical spins order too low, which can hide that in the temperature.", "An element's sites are numbered as they come in the structure.", "The remaining notes are on the crystal's structure and ground state.", "The gap in r²SCAN+U may be too narrow, but a U on Mo or W can also open a gap in a crystal that is really a metal.", "r²SCAN+U can choose the wrong magnetic order, or give one to a crystal that really has none.", "With a U, an order of the d orbitals can distort a crystal far more than it really does."], "structure": {"cell": {"a": 5.421, "b": 5.573, "c": 7.673, "alpha": 89.89, "beta": 89.73, "gamma": 89.98}, "sites": [["Ca", "2i", 0.0143, 0.5529, 0.251], ["Ca", "2i", 0.4884, 0.0449, 0.249], ["Ti", "1a", 0, 0, 0], ["Ti", "1b", 0, 0, 0.5], ["Mo", "1e", 0.5, 0.5, 0], ["Mo", "1h", 0.5, 0.5, 0.5], ["O", "2i", 0.0863, 0.0255, 0.7496], ["O", "2i", 0.1958, 0.285, 0.4516], ["O", "2i", 0.2018, 0.2928, 0.0446], ["O", "2i", 0.2873, 0.8026, 0.0458], ["O", "2i", 0.2937, 0.7947, 0.4545], ["O", "2i", 0.4135, 0.5241, 0.7501]], "relaxed_in": "r²SCAN+U (U = 1.4 eV on Ti and 2.7 eV on Mo)", "starting_structure": "a calculated one from the Open Quantum Materials Database"}, "values": {"neel_temperature_K": 98, "mean_field_temperature_K": 219, "curie_weiss_temperature_K": 120, "model_keeps_the_order": true, "magnon_bandwidth_meV": 111, "fastest_magnon_speed_km_per_s": 13, "slowest_magnon_speed_km_per_s": 3.7, "mean_spins_with_what_they_induce_μB": {"Mo1": 2.0, "Mo2": 2.0}, "chief_couplings": [{"pair": "Mo1–Mo2", "distance_Å": 3.84, "neighbours": 2, "spins": "parallel", "J_meV": 24.6}, {"pair": "Mo1–Mo2", "distance_Å": 6.77, "neighbours": 2, "spins": "opposed", "J_meV": -0.17}, {"pair": "Mo1–Mo1", "distance_Å": 5.42, "neighbours": 2, "spins": "opposed", "J_meV": -1.6}, {"pair": "Mo1–Mo1", "distance_Å": 5.57, "neighbours": 2, "spins": "opposed", "J_meV": -4.0}, {"pair": "Mo1–Mo1", "distance_Å": 7.67, "neighbours": 2, "spins": "parallel", "J_meV": -1.6}, {"pair": "Mo1–Mo1", "distance_Å": 7.77, "neighbours": 2, "spins": "parallel", "J_meV": -1.2}, {"pair": "Mo2–Mo2", "distance_Å": 5.42, "neighbours": 2, "spins": "opposed", "J_meV": -2.4}, {"pair": "Mo2–Mo2", "distance_Å": 5.57, "neighbours": 2, "spins": "opposed", "J_meV": -4.6}, {"pair": "Mo2–Mo2", "distance_Å": 7.67, "neighbours": 2, "spins": "parallel", "J_meV": -1.4}, {"pair": "Mo2–Mo2", "distance_Å": 7.78, "neighbours": 2, "spins": "parallel", "J_meV": -1.2}]}, "ground_state": {"method": "r²SCAN+U", "program": "dft", "energy_above_hull_meV_per_atom": 5, "magnetic_order": "antiferromagnetic"}, "notes_on_the_results": {"notes": ["They are fitted to E = −Σ J e·e over pairs of unit vectors, so a positive J favours parallel spins. There are 15 couplings, out to 7.8 Å, which take in those of longer bonds. Of the couplings, 5 are too small to tell from none, and taken as none. The fit misses the energies by 0.19 meV per spin, where those energies span 62 meV per spin.", "All of one atom's couplings add up to: Mo1 +54.9, Mo2 +58.4 meV. In such a sum each counts as positive where it favours this order. In the model, parallel spins lie 13 meV per spin above this order, with the structure held.", "In the model this order is stable against every small turn, so no spiral, canting or other order lies lower.", "The remaining notes are on the crystal's structure and ground state.", "The crystal's structure is within 0.1 Å of space group P2_1/m.", "The crystal's relaxation began in space group P2_1/m with 20 atoms in the primitive cell, and didn't keep that symmetry."]}, "run_times": {"this_property": ["r²SCAN+U single point, 24 runs (spin-polarised): from 30 s (40 atoms, 3×3×3 k-mesh) to 1.9 min (80 atoms, 3×3×3 k-mesh) on 16 vCPUs (AMD EPYC), summing to 26 min.", "UppASD, classical Heisenberg Monte Carlo temperature scan with the model's ground state and spin waves (4 spins and 24 couplings per cell, supercells of some thousands of spins): 21 s on 16 vCPUs (AMD EPYC).", "Together these used 7.0 vCPU-hours."]}}